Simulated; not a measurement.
{"formula": "YAlGeO5", "space_group": "Pbam", "property": "orbital make-up of the electronic states", "method": {"name": "r²SCAN, with Löwdin's projections of the states", "program": "our DFT code", "known_error": "In our tests on 61 crystals, our DFT code and VASP agreed within 0.05 eV on a centre and 1 point on a share nine times in ten, but another choice of orbitals often changes a share by 10 to 60% of itself, and typically moves a centre by 0.1 eV, or by 0.3 for an early metal's d and 0.7 for a metal's p."}, "notes": ["Our DFT code projects the states on free atoms' orbitals, made orthogonal by Löwdin's method, and our own script averages over energy, so counts and shares are approximate.", "A shell's centre is the mean energy of the middle 80% of its filled states, over all its element's atoms, and its marks are the means around their 10% and 90% points. Its count includes its share of the bonds, so a formally empty shell has one too.", "What a shell has below the lowest energy that is counted, as in the 2s bands of N, O and F, is left out, so its count can be short.", "Energies are from the valence-band top, and states are counted down to −12 eV, or −17 for Ge 4s. A shell may have gaps between its marks, so its centre is a mean and needn't be a level. Weight in a distant band can pull a mark far out, and the centre too.", "The shares of the highest filled and the lowest empty state are means over any states that are degenerate with them. Those within 0.3 eV can differ, since a flatter band nearby can outweigh that state.", "The d shell of Y is wide enough to take in part of the neighbours' states, so its weight in the filled states can be too high.", "The remaining notes are on the crystal's structure and ground state.", "The gap in r²SCAN is typically 20 to 30% too narrow, by our tests."], "caution": "Some of these results are doubtful; see the notes after them.", "structure": {"cell": {"a": 7.242, "b": 8.335, "c": 5.611}, "sites": [["Y", "4g", 0.1427, 0.3261, 0], ["Al", "4e", 0, 0, 0.2497], ["Ge", "4h", 0.1194, 0.6441, 0.5], ["O", "4f", 0, 0.5, 0.2861], ["O", "4g", 0.1614, 0.0534, 0], ["O", "4h", 0.1542, 0.0692, 0.5], ["O", "8i", 0.1058, 0.7874, 0.2545]], "relaxed_in": "r²SCAN", "starting_structure": "a calculated one from the Materials Project"}, "values": {"filled_shells": {"Y 4d": {"electrons_per_atom": 1.1, "centre_eV": -2.6, "lower_mark_eV": -5.2, "upper_mark_eV": -1.0}, "Al 3p": {"electrons_per_atom": 0.6, "centre_eV": -3.52, "lower_mark_eV": -5.7, "upper_mark_eV": -1.6}, "Ge 4s": {"electrons_per_atom": 0.6, "centre_eV": -7.47, "lower_mark_eV": -8.2, "upper_mark_eV": -5.3}, "Ge 4p": {"electrons_per_atom": 1.0, "centre_eV": -4.43, "lower_mark_eV": -5.7, "upper_mark_eV": -2.4}, "O 2p": {"electrons_per_atom": 5.0, "centre_eV": -2.34, "lower_mark_eV": -5.4, "upper_mark_eV": -0.5}}, "shares_within_0.3_eV_of_the_valence_band_top_percent": {"O 2p": 96, "Y 4d": 2, "the rest": 2}, "shares_within_0.3_eV_of_the_conduction_band_bottom_percent": {"Ge 4s": 21, "O 2p": 17, "Y 4d": 6, "Ge 4p": 3, "Al 3p": 1, "the rest": 51}, "shares_of_the_highest_filled_state_percent": {"O 2p": 97, "Y 4d": 2, "the rest": 1}, "shares_of_the_lowest_empty_state_percent": {"Ge 4s": 22, "O 2p": 14, "Y 4d": 4, "Ge 4p": 2, "the rest": 58}}, "ground_state": {"method": "r²SCAN", "program": "our DFT code", "energy_above_hull_meV_per_atom": 0, "magnetic_order": "none"}, "notes_on_the_results": {"notes": ["The rest of the states lies in shells that aren't named, such as most elements' outer s, or in no orbital, as between the atoms. At the conduction-band bottom it is so large that the named shells are a poor description. Most metals' empty p shells aren't projected on, so their neighbours' counts and shares take in part of that weight."]}, "run_times": {"this_property": ["Our DFT code, r²SCAN single point with density of states (32 atoms, 60 k-points, 560-point k-mesh for the density of states): 40 s on 16 vCPUs (AMD EPYC)."]}}